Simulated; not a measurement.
{"formula": "Ti2Ni9Al", "space_group": "P4/mmm", "property": "plasma frequency and Fermi velocity", "method": {"name": "r²SCAN", "program": "The DFT code and BoltzTraP2 26.3.1", "known_error": "In our tests on 28 metals, its plasma frequencies missed the measured ones by 13% in the median and were mostly too high, most of all in the magnets Fe and FeSn, at 1.7 and 2.6 times the measured."}, "notes": ["BoltzTraP2 interpolated the bands from 2356 irreducible k-points. The sums over the Fermi surface are at 300 K, without spin–orbit coupling. The plasma frequency is Drude's, unscreened. All electrons are taken to have one mean free path λ, which isn't calculated. Correlations that make electrons heavier are left out.", "These are the figures of the magnetic order that is given, and can change much with that order."], "caution": "The crystal's structure or ground state is in some doubt; see the notes after the results.", "structure": {"cell": {"a": 3.561, "c": 10.622}, "sites": [["Ti", "2g", 0, 0, 0.3296], ["Ni", "1c", 0.5, 0.5, 0], ["Ni", "2e", 0, 0.5, 0.5], ["Ni", "2h", 0.5, 0.5, 0.3318], ["Ni", "4i", 0, 0.5, 0.1641], ["Al", "1a", 0, 0, 0]], "relaxed_in": "r²SCAN", "starting_structure": "a calculated one from the Alexandria database"}, "values": {"plasma_frequency_eV": 2.42, "rms_fermi_velocity_1e5_m_per_s": 2.45, "resistivity_times_mean_free_path_1e-16_ohm_m2": 27.3, "lowest_plasma_frequency_eV": 2.17, "highest_plasma_frequency_eV": 2.54, "resistivity_times_mean_free_path_along_best_axis_1e-16_ohm_m2": 24.8, "resistivity_times_mean_free_path_along_worst_axis_1e-16_ohm_m2": 34.4, "spin_polarisation_of_current_percent": 0}, "ground_state": {"method": "r²SCAN", "program": "dft", "energy_above_hull_meV_per_atom": 1, "magnetic_order": "ferromagnetic", "kind_of_order_is_decided_in_this_method": false}, "notes_on_the_results": {"notes": ["The plasma frequency is 2.54 eV in the ab plane and 2.17 along c, with a root mean square of 2.42.", "The resistivity times λ is 24.8 × 10⁻¹⁶ Ω m² in the ab plane and 34.4 along c, with a harmonic mean of 27.3.", "The mean plasma frequency is 1.71 eV for the majority spin and 1.71 eV for the minority spin, which add in squares. In these sums the two spins have 0.05 and 0.37 states per eV and atom, with root-mean-square velocities of 5.03 and 1.84 × 10⁵ m/s. With one relaxation time, the current's spin polarisation is 0%.", "The remaining notes are on the crystal's structure and ground state.", "The magnetic order is undecided, since the lowest states are too close to rank with confidence. DFT often gives a metal weak moments that the real one lacks, so this one's may not be real."]}, "run_times": {"this_property": ["r²SCAN single point with band energies, 16 runs (12 atoms, 784 k-points, spin-polarised): from 15 s (bands at 60 k-points) to 40 s (bands at 320 k-points) on 16 vCPUs, summing to 7.8 min.", "BoltzTraP2, band interpolation and Boltzmann transport, 5 runs (12 atoms): from 4 s (20 bands, 60 irreducible k-points) to 49 s (21 bands, 2,356 irreducible k-points) on 4 vCPUs (AMD EPYC), summing to 80 s.", "Together these used 2.2 vCPU-hours."]}}